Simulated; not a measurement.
{"formula": "Na8SnSi6O18", "space_group": "R-3m", "property": "point defect", "of": {"defect": "O vacancy", "site": ["O", "18h", 0.0894, 0.9106, 0.099]}, "method": {"name": "r²SCAN supercell at one k-point, searched from several starting structures in PBEsol, corrected for its size, and set against HSE06's band edges", "program": "VASP 6.6.1, with our DFT code for the band edges and the permittivity, and pydefect 0.10.1 for the correction", "known_error": "Seven anion vacancies' levels were 0.6 eV from measured ones on average; formation energies were 0.5 eV off for Schottky and Frenkel pairs, nearly all in halides, and a like calculation of neutral oxygen vacancies was 0.8 eV off."}, "notes": ["The remaining notes are on the crystal's structure and ground state.", "The gap in r²SCAN is typically 20 to 30% too narrow, by our tests."], "caution": "Some of these results are doubtful; see the notes after them.", "structure": {"cell": {"a": 10.195, "c": 13.205}, "sites": [["Na", "6c", 0, 0, 0.2433], ["Na", "9d", 0.5, 0, 0.5], ["Na", "9e", 0.5, 0, 0], ["Sn", "3a", 0, 0, 0], ["Si", "18h", 0.1522, 0.8478, 0.5692], ["O", "18g", 0.2578, 0, 0.5], ["O", "18h", 0.0894, 0.9106, 0.099], ["O", "18h", 0.1125, 0.8875, 0.6761]], "relaxed_in": "r²SCAN", "starting_structure": "a calculated one from the Materials Project"}, "values": {"stable_charges": null, "transition_levels": null, "formation_energy_with_fermi_level_at_valence_band_top_eV": null, "formation_energy_with_fermi_level_in_mid_gap_eV": null}, "ground_state": {"method": "r²SCAN", "program": "our DFT code", "energy_above_hull_meV_per_atom": 0, "magnetic_order": "none"}, "notes_on_the_results": {"notes": ["Charges from +2 to −2 were calculated, in a supercell of 66 atoms whose images lie 10.2 Å apart. There, at one mean-value k-point, away from Γ, VASP relaxed ten defect structures with PBEsol, and then, with r²SCAN, the best at each charge that the defect held. A relaxation stops, often at its first step in the second functional, once it is predicted to gain under 4 meV more in the first or 8 meV in the second, and that gain is counted. One that runs out of steps may have up to 50 meV left. The size correction (after Kumagai and Oba) uses a static permittivity of 6.2 to 10.4 by axis. Of two sites it is on the one that is lowest at a charge of +2, by 0.16 eV in PBEsol. Its other charges were started only there, and on another site its levels may differ.", "The band edges are HSE06's, by our DFT code, 6.0 eV apart. Aligned by the mean electrostatic potential, HSE06's valence-band top lies 0.82 eV below r²SCAN's, and its conduction-band bottom 0.24 eV above r²SCAN's, whose gap is 4.90 eV with the supercell's settings. These values leave out spin–orbit coupling, which hardly changes the ground state's gap. Unless it is said below, a deep level stays put while those edges move, so its depth changes by that edge's shift.", "The defect's levels aren't settled, since at a charge of −2 the whole cell rearranged. Started from the same rearrangement, the perfect supercell falls by 0.36 eV in PBEsol, so at the search's rough settings the crystal itself isn't stable.", "The study goes on without counting those runs of the defect, so none of the numbers below is settled. That leaves no calculated state at a charge of −2, though one there may be stable. It may lie far lower, so any formation energy below may be far too high, and any charge beyond those that were calculated is a guess. Started from the distortion around one of the defect's states, the perfect supercell falls by 0.36 eV in PBEsol, and each state's energy may hold a gain of that kind. As the Fermi level rises through the gap, the defect's charge goes from +2 to +1, then 0, then −1. (+2/+1) lies 2.26 eV above the valence-band top and 3.69 eV below the conduction-band bottom. (+1/0) lies 2.48 eV above the valence-band top and 3.47 eV below the conduction-band bottom. (0/−1) lies 5.04 eV above the valence-band top and 0.92 eV below the conduction-band bottom.", "At a charge of +2, its nearest Si (at first 1.62 Å away) moves about 0.75 Å outwards. At a charge of +1, with one unpaired electron and 49% of the atoms' spin on one Si and one O, its nearest Si (at first 1.62 Å away) moves about 0.15 Å outwards. At a charge of 0, its nearest Si (at first 1.62 Å away) moves about 0.2 Å inwards. At a charge of −1, with one unpaired electron and 56% of the atoms' spin on one Sn and one Si, its nearest Si (at first 1.62 Å away) moves about 0.1 Å inwards.", "Formation energy, not settled: 2.38 eV with the Fermi level in mid-gap (−2.37 eV at the valence-band top and 1.46 eV at the conduction-band bottom), under the conditions of growth that favour the defect most, with a chemical potential, counted from the element at 0 K, of −3.07 eV for O, in equilibrium with elemental Sn, solid Na₂Si₂O₅ from the Materials Project and solid Na₂SiO₃ from the Materials Project. Under the conditions that favour it least, it costs 1.97 eV more. Where the energy is below zero, the defect would form until it had moved the Fermi level.", "At a charge of +1 the defect can capture an electron from the conduction-band bottom, which frees 3.47 eV. Its luminescence isn't settled, since its levels aren't, so these numbers are only for information. The atoms then move, by 7.9 amu^½ Å in mass-weighted distance, and give 1.80 eV to phonons, so the emission peaks at 1.67 eV. Of that relaxation, 0.58 eV is the correction for the cell's size, mostly for the ions' polarisation beyond it. The motion and its forces are only those within the cell. By the forces that set off that motion, the phonons' mean energy is 59 meV, and so the Huang–Rhys factor is 31. That makes the band 0.77 eV wide at half its height in the cold, and 0.85 eV at 300 K. The two states' parabolas cross 0.39 eV up, which is the classical barrier to capture without light. Any error in HSE06's gap passes into these energies.", "At a charge of −2 at least one starting structure didn't settle, or rearranged the whole cell, and is left out. It didn't settle on every site, so a lower one may have been missed.", "These further numbers aren't settled. A state at a charge of −2 isn't counted, since the whole cell rearranged. If it is counted, then by r²SCAN's own states, at +2, +1, 0, −1 and −2, (−1/−2) lies 0.41 eV below the conduction-band bottom. A rearranged cell's energy may include the 0.36 eV that the perfect supercell gains too."]}, "run_times": {"this_property": ["Our DFT code, HSE06 single point with band energies (33 atoms, 3×3×3 k-mesh, bands at 1 k-point): 99 s on 16 vCPUs (Intel Xeon).", "Our DFT code, r²SCAN single point with band energies (33 atoms, 54 k-points, bands at 4 k-points): 31 s on 4 vCPUs (Intel Xeon).", "Our DFT code, r²SCAN DFPT Γ-point phonons, permittivity and Born charges with their ground state (33 atoms, 3×3×3 k-mesh, further k-points of its own for the field's response): 57 s on 16 vCPUs (AMD EPYC).", "pydefect, finite-size charge corrections, 14 runs: 2 to 3 s each on 4 vCPUs, summing to 29 s.", "Its runs, timed or not, include those on the perfect crystal, and any on an element, but not those behind its hull of competing phases."]}}